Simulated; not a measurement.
{"formula": "CdFe2O4", "space_group": "Fd-3m", "property": "relaxed structure and ground state", "method": {"name": "r²SCAN", "program": "dft", "in_general": "The crystal is relaxed with density functional theory in a plane-wave PAW code, using r²SCAN, a meta-GGA functional, with spin. DFT starts from a learned potential's guess (PET-MAD or PET-OMat) where that lies near the starting structure, and from the starting structure too where the guess goes far. A few collinear magnetic orders are tried wherever a moment survives, and the relaxation keeps the starting symmetry unless such an order lowers it. All this is at 0 K, for perfectly ordered crystals, without zero-point energy, spin–orbit coupling, a Hubbard U or long-range dispersion forces."}, "values": {"volume_Å3_per_atom": 11.8, "density_g_per_cm3": 5.79, "formation_energy_eV_per_atom": -1.518, "cohesive_energy_eV_per_atom": 4.63, "band_gap_eV": 1.47, "least_direct_gap_eV": 1.53, "magnetic_order": "antiferromagnetic", "net_spin_moment_μB_per_formula_unit": 0.0, "largest_atomic_spin_moment_μB": 3.91}, "structure": {"origin_choice": 2, "cell": {"a": 8.71}, "sites": [["Cd", "8a", 0.125, 0.125, 0.125], ["Fe", "16d", 0.5, 0.5, 0.5], ["O", "32e", 0.2675, 0.2675, 0.2675]], "relaxed_in": "r²SCAN", "starting_structure": "a calculated one from the Materials Project", "before_relaxation": {"space_group": "Fd-3m", "origin_choice": 2, "cell": {"a": 8.736}, "sites": [["Cd", "8a", 0.125, 0.125, 0.125], ["Fe", "16d", 0.5, 0.5, 0.5], ["O", "32e", 0.2672, 0.2672, 0.2672]]}}, "notes_on_the_results": {"notes": ["Relaxed CdFe₂O₄: space group Fd-3m, 14 atoms in the primitive cell, 11.80 Å³ per atom, 5.79 g/cm³", "Neighbours: Cd has 4 O at 2.15 Å [CdO₄ tetrahedron]. Fe has 6 O at 2.04 Å [FeO₆ octahedron, angles 81 to 99°]. O has 3 Fe at 2.04 Å and 1 Cd at 2.15 Å. The shortest Fe–Fe distance is 3.08 Å, Cd–Fe 3.61 Å and Cd–Cd 3.77 Å.", "Formation energy: −1.518 eV per atom, from hcp Cd (space group P6_3/mmc), ferromagnetic bcc Fe (space group Im-3m) and O₂ molecules.", "Magnetism: antiferromagnetic, with no net moment. Spins are opposed in 2/3 of the Fe–Fe pairs at 3.08 Å. The spins form (210) layers 1.0 Å apart, two up and two down. The moments within atomic spheres, whose radii are about 0.4 of each atom's shortest bond and so grow with it, are Fe ±3.91, O ±0.09 μB.", "This is the lowest state found from six collinear starts. On the structure relaxed from parallel spins, rougher runs with fewer k-points give the states these energies in meV per Fe, by the share of Fe–Fe pairs that are opposed: this order (2/3 at 3.09 Å and 1/3 at 5.34 Å), −52; 2/3 at 3.09 Å and 2/3 at 5.34 Å, −42; 1/3 at 3.09 Å and 2/3 at 5.34 Å, −34; half at 3.09 Å and half at 5.34 Å, −32; parallel, 0. With each relaxed and with the full k-points, this state lies 56 meV per Fe below parallel spins. The list leaves out the state without moments, which lies at +1643.", "This order strains the crystal by up to 0.8% and shifts atoms by up to 0.01 Å, which is averaged out in the structure above.", "Band gap (r²SCAN): 1.47 eV, indirect. The least direct gap is 1.53 eV. That is in the zone of the magnetic cell, which is twice as large as the crystal's primitive cell and folds its bands."]}, "run_times": {"this_calculation": ["r²SCAN single point, 9 runs: from 6 s (14 atoms, 4×4×4 k-mesh, light settings) to 20 s (28 atoms, 32 k-points, spin-polarised, light settings) on 4 vCPUs, summing to 1.9 min.", "r²SCAN single point (28 atoms, 108 k-points, spin-polarised): 25 s on 16 vCPUs (AMD EPYC).", "r²SCAN relaxation, 2 runs (spin-polarised, 5 steps): 5 s (14 atoms, 5×5×5 k-mesh) and 15 s (28 atoms, 36 k-points) on 16 vCPUs.", "r²SCAN single point with band energies, 3 runs (28 atoms, 108 k-points, spin-polarised): from 29 s (bands at 18 k-points) to 38 s (bands at 34 k-points) on 16 vCPUs (Intel Xeon), summing to 1.8 min.", "Together these used 48 vCPU-minutes."]}}